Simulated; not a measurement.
{"formula": "Cs2Te2", "space_group": "Pbam", "property": "electric field gradients and quadrupole couplings", "method": {"name": "r²SCAN+rVV10", "program": "our DFT code", "known_error": "In our tests on 74 crystals, 83 quadrupole couplings of various elements lay typically 10% from the measured ones, and within 25% four times in five, though small ones can be far off."}, "notes": ["The gradients are for atoms at rest. Vzz is the tensor's principal value of largest size. A coupling is the size of eQVzz/h, for the isotope's tabulated quadrupole moment Q (Stone, IAEA, INDC(NDS)-0833, 2021).", "Spin–orbit coupling is left out, which can move the gradients at and beside Te. In our tests it moved some heavy elements' by next to nothing, and Bi's in Bi₂Se₃ by over half.", "The remaining notes are on the crystal's structure and ground state.", "The gap in r²SCAN+rVV10 is typically 20 to 30% too narrow, by our tests."], "caution": "The crystal's structure or ground state is in some doubt; see the notes after the results.", "structure": {"cell": {"a": 6.075, "b": 11.538, "c": 4.993}, "sites": [["Cs", "4g", 0.1645, 0.1379, 0], ["Te", "4h", 0.1374, 0.4024, 0.5]], "relaxed_in": "r²SCAN+rVV10", "starting_structure": "a calculated one from the Materials Project"}, "values": {"sites": {"Cs": {"Vzz_1e21_V_per_m2": 5.36, "asymmetry": 0.62, "Vzz_axis": "towards a neighbouring Cs", "isotope": "133Cs", "quadrupole_coupling_size_MHz": 0.445, "highest_NQR_line_MHz": 0.091}, "Te": {"Vzz_1e21_V_per_m2": 83.9, "asymmetry": 0.05}}}, "ground_state": {"method": "r²SCAN+rVV10", "program": "our DFT code", "energy_above_hull_meV_per_atom": 0, "magnetic_order": "none"}, "notes_on_the_results": {"notes": ["The remaining notes are on the crystal's structure and ground state.", "Only estimates put some other structures of this formula higher, so one may still be lower. They rest on stored DFT results in our DFT code's r²SCAN and VASP's r²SCAN, shifted by a fit to the scale of our DFT code's r²SCAN+rVV10. Only the shift depends on structures that a learned potential relaxed."]}, "run_times": {"this_property": ["Our DFT code, r²SCAN+rVV10 single point with electric field gradients (8 atoms, 120 k-points): 16 s on 4 vCPUs (AMD EPYC)."]}}